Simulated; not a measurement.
{"formula": "Ni5Pt6As", "space_group": "Immm", "property": "magnetic ground state among collinear orders", "method": {"name": "r²SCAN", "program": "dft", "known_error": "On metals of V to Ni other than oxides and halides in our tests, it told rightly whether a magnet has a net moment or is an antiferromagnet in 82 of 96, made strong magnets' net moments 14% too large on average, and gave moments to 13 of 22 that have no magnetic order. Its competing phases and elements may have used any of our builds. Put on one zero, their energies agreed within 0.13 meV per atom in nine of ten, but about one magnetic run in fifty ended in another state."}, "notes": ["The moments are spins alone, and a site's is that within a sphere whose radius is about 0.4 of its atom's shortest bond.", "A label such as Ni1 counts that element's sites, in the structure's order.", "The values with spin–orbit coupling rest on a further run, with no atom moved and the spins started along c. All the others leave it out.", "Moments that are too large can reverse the polarisation's sign, as they do in iron.", "In our tests r²SCAN made most magnetic metals' net moments too large, a few by over half. A weak moment can be several times too large, and even a large one may not be real."], "caution": "Some of these results are doubtful; see the notes after them.", "structure": {"cell": {"a": 3.897, "b": 7.153, "c": 11.628}, "sites": [["Ni", "2a", 0, 0, 0], ["Ni", "4i", 0, 0, 0.3247], ["Ni", "4j", 0.5, 0, 0.1653], ["Pt", "4h", 0, 0.2552, 0.5], ["Pt", "8l", 0, 0.2528, 0.1675], ["As", "2d", 0.5, 0, 0.5]], "relaxed_in": "r²SCAN", "starting_structure": "a calculated one from the Alexandria database"}, "values": {"magnetic_order": "ferromagnetic", "kind_of_order_is_decided_in_this_method": true, "net_moment_μB_per_formula_unit": 5.8, "magnetisation_T": 0.42, "site_moments_μB": {"Ni1": 1.01, "Ni2": 0.87, "Ni3": 0.94, "Pt1": 0.25, "Pt2": 0.26}, "spin_polarisation_at_fermi_level_percent": -64, "with_spin_orbit": {"sizes_of_spin_moments_μB": {"Ni": {"from": 0.87, "to": 0.97}, "Pt": 0.26}, "net_spin_moment_μB_per_formula_unit": 5.73}, "without_it_on_the_same_k_points": {"sizes_of_spin_moments_μB": {"Ni": {"from": 0.9, "to": 1.04}, "Pt": 0.27}, "net_spin_moment_μB_per_formula_unit": 6.02}, "list_of_orders": [{"order": "parallel spins", "energy_meV_per_magnetic_atom": 0}, {"order": "spins opposed in none of the Ni2–Ni3 pairs at 2.69 Å, all of the Ni1–Ni3 pairs at 2.74 Å, none of the Ni2–Ni3 pairs at 3.58 Å and none of the Ni2–Ni2 pairs at 4.08 Å", "energy_meV_per_magnetic_atom": 23}, {"order": "spins opposed in none of the Ni2–Ni3 pairs at 2.69 Å, none of the Ni1–Ni3 pairs at 2.74 Å, half of the Ni2–Ni3 pairs at 3.58 Å and none of the Ni2–Ni2 pairs at 4.08 Å", "energy_meV_per_magnetic_atom": 25}, {"order": "spins opposed in all of the Ni2–Ni3 pairs at 2.69 Å, all of the Ni1–Ni3 pairs at 2.74 Å, all of the Ni2–Ni3 pairs at 3.58 Å and none of the Ni2–Ni2 pairs at 4.08 Å", "energy_meV_per_magnetic_atom": 32}]}, "ground_state": {"method": "r²SCAN", "program": "dft", "energy_above_hull_meV_per_atom": 77}, "notes_on_the_results": {"notes": ["By their coarse meshes of k-points, the list's energies can be several meV off.", "The polarisation is averaged over about 0.1 eV, and is negative since it favours the minority spin.", "This is the lowest state found from 23 collinear starts. The list's distances and energies, per Ni, are from rougher runs with fewer k-points, on the structure relaxed from parallel spins. With the two compared states relaxed and with the full k-points, the best other state of short period lies 19.7 meV per Ni higher. An order that turns over less often, as with two layers up and two down, or unevenly, as with one spin in four, lies closer to parallel spins, at +18.4 meV per Ni with the full k-points, but isn't counted as the best other state. The list leaves out further states, from +25 up."]}}